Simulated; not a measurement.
{"formula": "Be2SiO4", "space_group": "R-3", "property": "the elastic constants, and the bulk, shear and Young's moduli", "method": {"name": "small strains, starting from the crystal as relaxed in r²SCAN", "program": "our DFT code", "run_in": "r²SCAN", "as_run": ["Our DFT code strained the relaxed crystal, in r²SCAN."], "in_general": "The cell is strained slightly along each independent direction, its atoms are relaxed, and the elastic constants are read from the stresses, in the ground state's own method and magnetic order. The moduli are Hill's means for a dense polycrystal at 0 K. They say how a perfect crystal gives at first, and nothing of when it yields or breaks. Our DFT code, VASP or ABINIT gives the forces and stresses, and our own scripts fit the constants to them. Outside our DFT code they also relax the atoms, and they correct VASP's stress for its cutoff."}, "notes": ["Our DFT code strained the relaxed crystal, in r²SCAN."], "values": {"bulk_modulus_in_GPa": 191, "shear_modulus_in_GPa": 104, "Young's_modulus_in_GPa": 264}, "structure": {"cell": {"a": 12.465, "c": 8.241}, "sites": [["Be", "18f", 0.0156, 0.21, 0.4156], ["Be", "18f", 0.0174, 0.2117, 0.0844], ["Si", "18f", 0.0159, 0.2115, 0.7499], ["O", "18f", 0, 0.6671, 0.5834], ["O", "18f", 0.0868, 0.2089, 0.5847], ["O", "18f", 0.0881, 0.2095, 0.2498], ["O", "18f", 0.0877, 0.2098, 0.9152]], "relaxed_in": "r²SCAN", "starting_structure": "a measured one from the Crystallography Open Database"}, "notes_on_the_results": {"notes": ["Elastic constants in GPa (atoms relaxed under strains of about 1%, x along a and y in the plane of a and b): C₁₁ = 334, C₁₂ = 141, C₁₃ = 91.0, C₃₃ = 403, C₄₄ = 91.6, C₁₄ = 0.3, C₁₅ = 0.0.", "A polycrystal, by Hill's mean: bulk modulus 191 GPa, shear modulus 104 GPa, Young's modulus 264 GPa, Poisson's ratio 0.27."]}, "run_times": {"this_calculation": ["Our DFT code, r²SCAN relaxation in a fixed cell for the elastic constants, 5 runs (42 atoms, 4×4×4 k-mesh): from 8 s (3 steps) to 25 s (4 steps) on 16 vCPUs (AMD EPYC), summing to 98 s."]}}